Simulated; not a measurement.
{"formula": "CsAcMo2O8", "space_group": "P-3m1", "property": "relaxed structure and formation energy", "method": {"name": "r²SCAN", "program": "dft", "known_error": "On oxides and halides in our tests, it missed measured formation enthalpies by 0.07 eV per atom and volumes by 1% on average."}, "notes": ["A learned potential took the relaxation's first steps, and DFT finished it. No distortion of lower symmetry was looked for, except any that an order of spins or orbitals brings, so the crystal may be unstable against one.", "The values with spin–orbit coupling rest on a further run, with no atom moved. All the others leave it out.", "The hull is built from a list of measured and predicted phases of these elements, in the same method. Most of those were relaxed by a learned potential and then loosely by DFT, which in a few left the potential's cell as it was.", "In our tests the cohesive energies of 22 transition metals missed by 0.4 eV per atom on average, and a compound carries its elements' errors in proportion.", "A label such as O1 counts that element's sites, in the structure's order.", "The formation energy is relative to bcc Cs, fcc Ac, bcc Mo and O₂ molecules.", "Actinium has no stable isotope, so this crystal is radioactive.", "In a wide-gap oxide of Ti, V, Nb, Ta, Mo or W, the gap in r²SCAN is typically 0 to 15% below the measured edge of absorption, by our tests."], "values": {"formation_energy_eV_per_atom": -2.599, "energy_above_hull_meV_per_atom": 44, "cohesive_energy_eV_per_atom": 5.78, "band_gap_eV": 4.74, "gap_is_direct": false, "least_direct_gap_eV": 4.78, "density_g_per_cm3": 3.98, "volume_Å3_per_atom": 23.64, "magnetic_order": "none", "formation_energy_with_spin_orbit_eV_per_atom": -2.597, "band_gap_with_spin_orbit_eV": 4.7, "least_direct_gap_with_spin_orbit_eV": 4.7, "dimensions_of_bonding": 3, "is_polar": false, "nearest_neighbours_Å": {"Mo–O": 1.72, "Ac–O": 2.49, "Cs–O": 3.26}, "neighbours": {"Cs": "12 O (6 at 3.26 and 6 at 3.61 Å)", "Ac": "6 O at 2.49 Å [AcO₆ octahedron, angles 83 to 97°]", "Mo": "4 O (1 at 1.72 and 3 at 1.78 Å) [MoO₄ tetrahedron]", "O1": "1 Mo at 1.72 Å and 3 Cs at 3.61 Å", "O2": "1 Mo at 1.78 Å, 1 Ac at 2.49 Å and 1 Cs at 3.26 Å"}, "lowest_mixture_of_other_formulas": [{"formula": "Ac2Mo3O12", "space_group": "C2/c", "share_of_atoms": 0.708, "formation_energy_eV_per_atom": -2.756, "structure_is_by_analogy": true}, {"formula": "Cs2MoO4", "space_group": "Pnma", "share_of_atoms": 0.292, "formation_energy_eV_per_atom": -2.291, "structure_is_from": "the Materials Project"}], "energy_above_that_mixture_meV_per_atom": 21}, "structure": {"cell": {"a": 6.225, "c": 8.456}, "sites": [["Cs", "1a", 0, 0, 0], ["Ac", "1b", 0, 0, 0.5], ["Mo", "2d", "1/3", "2/3", 0.2424], ["O", "2d", "1/3", "2/3", 0.0388], ["O", "6i", 0.1772, 0.8228, 0.3121]], "relaxed_in": "r²SCAN", "before_relaxation": {"source": "a calculated one from the Alexandria database", "space_group": "P-3m1", "cell": {"a": 6.303, "c": 8.649}, "sites": [["Cs", "1a", 0, 0, 0], ["Ac", "1b", 0, 0, 0.5], ["Mo", "2d", "1/3", "2/3", 0.2496], ["O", "2d", "1/3", "2/3", 0.0469], ["O", "6i", 0.1764, 0.8236, 0.318]]}}, "notes_on_the_results": {"notes": ["Through its 6 O, Ac shares corners with 6 Mo. Through its 4 O, Mo shares corners with 3 Ac. That count leaves out Cs.", "The crystal lies 44 meV per atom above another structure of this formula, one built by analogy with a form of CsPrMo₂O₈, in space group Pccm. That structure has a formation energy of −2.643 eV per atom and 18.3 Å³ per atom, and is listed with 24 atoms in its primitive cell. On its own mesh of k-points, that structure's gap is 4.2 eV in r²SCAN.", "The relaxed crystal is itself among the listed phases, one built by analogy with a form of CsYMo₂O₈.", "No moments survive from a start with parallel spins.", "The band gap is indirect, from M to Γ. The least direct gap lies at Γ."]}, "run_times": {"relaxation_and_ground_state": ["The learned potential PET-MAD, first guess at the structure, which DFT may not use (12 atoms): 10 s on 4 vCPUs (Intel Xeon).", "r²SCAN single point, 3 runs (12 atoms): from 10 s (36 k-points) to 18 s (36 k-points, spin-polarised) on 4 vCPUs, summing to 39 s.", "r²SCAN relaxation (12 atoms, 36 k-points, 6 steps): 72 s on 4 vCPUs (Intel Xeon).", "r²SCAN single point with band energies, 2 runs (12 atoms, 36 k-points): 23 s (bands at 9 k-points) and 37 s (bands at 46 k-points) on 4 vCPUs (Intel Xeon).", "r²SCAN+SOC single point with band energies (12 atoms, 36 k-points, bands at 9 k-points): 16 s on 16 vCPUs (AMD EPYC).", "Together these used 16 vCPU-minutes."]}}